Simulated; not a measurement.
{"material": "amorphous SiO₂/largely crystalline HfO₂ with an oxide layer of 50% Ca and 50% Ta", "family": "dipole layers between amorphous silica and largely crystalline hafnia", "design": {"dopant": "Ta", "codopant": "Ca", "share": 50}, "added_cations_1e14_per_cm2": {"Ca": 3.63, "Ta": 3.63}, "method": "Learned potentials made this structure. NEP89 quenched the two films, and PET-MAD relaxed them, and then, with every mass set to 25 u, melted the middle of the stack at 5000 K, held it at 3200 K for 4.5 ps, cooled it to 1400 K in 9 ps and then to 100 K, and relaxed it. r²SCAN at 500 eV (PAW, Γ point, dipole correction) then relaxed it for up to 12 steps, towards 0.12 eV/Å. Atoms tagged 0 stayed where the potentials put them, and those tagged 2 moved as one body. The undoped stacks' and crystalline oxides' values were calculated beforehand in the DFT code, with the same PAW files. A threshold shift is the vacuum step of a blank, which is the same stack with a layer of HfO₂, less this stack's.", "check_against_measurements": "This method missed its check: for six elements, differences between mean shifts were 0.32 V off, where 0.25 was allowed and predicting no change gives 0.44. That supports a large change's direction, and not its size. The other quantities are unchecked. No measured shift was compared for Ca.", "limits": "There is no silicon channel, gate metal or fixed charge, and the layer was put at the interface by hand. The potentials have no explicit long-range electrostatics. PET-MAD's energies favour large dipoles more than r²SCAN's do, so it probably exaggerates differences between layers. The slab's free faces can set its gap. The melt's height is fixed by an assumed volume for each oxide, which the added thickness mostly repeats.", "note": "This is one small glass. Its step scatters from glass to glass by 0.6 to 1.2 V, depending on the layer, so only the mean of many is a prediction. A state's shares are as the DFT code divides it among the atoms, and another division would give other shares.", "zero_of_the_shifts": "The blank only adds HfO₂ to HfO₂, which should shift nothing, yet its vacuum step lies 0.26 ± 0.05 V from that of the stack with no layer, for an unknown cause. So the zero of these shifts is unsure by about that much, and those from the blank were mostly more negative than the measured ones.", "threshold_shift_of_all_cells_V": {"mean": -0.554, "standard_error": 0.076, "cells": 128, "mean_from_the_stack_with_no_layer": -0.289}, "r2SCAN": {"vacuum_step_hafnia_less_silica_eV": -1.429, "slab_gap_eV": 3.899, "highest_filled_state_shares": {"O": 0.95, "Si": 0.03, "Hf": 0.0, "Ca": 0.0, "Ta": 0.02}, "lowest_empty_state_shares": {"O": 0.34, "Si": 0.0, "Hf": 0.17, "Ca": 0.03, "Ta": 0.45}, "threshold_shift_V": 0.258, "largest_force_left_eV_per_angstrom": 0.364, "dopants": {"Ca": {"effective_coordination_number": 5.19, "oxygen_bond_angstrom": 2.366, "share_of_its_oxygens_on_Si": 0.26, "share_of_its_oxygens_on_Hf": 0.63}, "Ta": {"effective_coordination_number": 5.04, "oxygen_bond_angstrom": 1.942, "share_of_its_oxygens_on_Si": 0.3, "share_of_its_oxygens_on_Hf": 0.55}}, "Si_O_Si_bridges": 44, "oxygens_on_one_Si": 9, "O_O_bonds": 0}, "structure_from_the_learned_potentials": {"cell_angstrom": [10.5, 10.5, 29.0], "elements": "O O O O O Si Si O O O O O O O Si O O Si O O O Si Si Si Si O O Si O O O Si O Si O O O O O O O Si O O O Si O Si O O Si Si O O Si O Si O O Si Si O O O Si O Si O O Si O Si Hf Hf Hf Hf Hf O O O O Hf O O Hf O Hf Hf Hf O O O O Hf O Hf O O O O O O O O O O O O O O O Hf Hf O Hf O Hf O O O Hf O Hf O O O O Hf O Hf O Hf Hf Hf O O O O O O O O O Hf O Ca Ta O O O O Ta O Ca Ta Ta O O O Ca O Ca O O O O", "tags": "1110111100111110000111101000101100000110110110000100000100101100011000012121212121222121221112221112222122112112122122121111221111112122122122111111111111111111111111", "positions_angstrom": [[3.147, 5.103, 12.458], [4.537, 10.305, 15.013], [2.011, 4.548, 10.122], [6.349, 4.383, 5.732], [6.998, 8.888, 9.348], [4.211, 6.236, 12.95], [2.229, 4.0, 11.661], [4.976, 6.907, 11.674], [3.03, 7.819, 6.085], [0.044, 4.913, 8.463], [10.254, 0.462, 9.766], [7.973, 4.992, 13.285], [7.891, 1.381, 10.874], [6.331, 4.785, 11.275], [0.192, 2.497, 13.314], [4.617, 9.996, 6.253], [5.6, 1.878, 5.739], [1.66, 4.864, 8.519], [2.139, 3.711, 7.487], [3.553, 7.255, 13.982], [7.595, 7.143, 11.279], [6.543, 4.363, 12.816], [2.659, 9.962, 8.875], [7.954, 4.515, 5.997], [6.255, 6.332, 10.807], [3.749, 8.804, 8.434], [10.024, 2.492, 7.418], [2.183, 3.877, 5.866], [4.337, 2.03, 10.151], [4.959, 3.397, 7.812], [9.461, 3.018, 14.272], [8.697, 4.403, 14.624], [3.728, 3.622, 5.436], [8.817, 10.15, 6.133], [9.662, 0.844, 5.401], [1.021, 2.878, 5.271], [1.15, 9.013, 8.431], [5.104, 0.517, 11.902], [6.218, 6.444, 9.207], [2.187, 6.271, 7.924], [0.984, 3.89, 12.831], [3.558, 1.064, 11.378], [5.723, 0.973, 8.211], [9.466, 8.546, 9.992], [2.783, 10.384, 10.442], [6.803, 7.678, 8.284], [1.872, 5.429, 5.457], [10.202, 9.527, 8.915], [5.679, 7.827, 7.115], [7.684, 9.561, 11.9], [5.149, 3.364, 6.184], [10.038, 2.383, 5.79], [9.385, 9.998, 7.634], [8.171, 4.303, 7.612], [5.798, 0.552, 6.629], [3.1, 0.918, 8.133], [9.48, 3.697, 8.36], [8.848, 3.365, 5.25], [10.179, 1.749, 12.007], [4.233, 8.568, 6.92], [7.97, 8.616, 10.639], [9.411, 3.066, 9.834], [7.244, 10.468, 6.25], [8.555, 5.945, 5.48], [9.135, 7.288, 6.199], [2.69, 2.489, 11.721], [4.44, 1.91, 8.585], [8.223, 7.359, 7.558], [0.26, 7.228, 6.377], [1.817, 6.752, 6.413], [8.934, 8.699, 5.398], [9.454, 1.614, 10.561], [0.979, 1.333, 23.313], [5.253, 4.913, 19.629], [3.573, 3.083, 22.228], [0.311, 8.18, 19.66], [8.822, 6.583, 22.205], [6.287, 3.213, 19.684], [2.457, 4.832, 21.933], [6.336, 10.143, 20.031], [7.702, 4.834, 21.92], [2.599, 6.28, 18.06], [4.944, 3.087, 23.702], [7.386, 10.078, 23.738], [6.238, 1.332, 23.324], [9.088, 10.094, 20.07], [3.574, 6.585, 22.226], [7.883, 6.636, 18.547], [8.82, 10.083, 22.204], [2.13, 3.081, 23.75], [6.399, 5.287, 17.855], [1.194, 6.298, 19.646], [3.217, 2.667, 15.215], [6.239, 4.833, 23.322], [10.188, 3.083, 23.68], [0.983, 4.831, 23.315], [9.158, 3.01, 19.96], [9.9, 5.427, 15.056], [6.9, 8.422, 18.197], [4.983, 1.339, 21.743], [4.984, 8.333, 21.742], [7.387, 6.583, 23.736], [2.129, 6.584, 23.742], [3.808, 10.033, 20.027], [7.703, 8.332, 21.918], [10.231, 1.336, 21.724], [6.405, 6.633, 19.969], [3.809, 4.51, 18.219], [10.231, 8.337, 21.725], [3.875, 6.694, 19.772], [2.202, 10.137, 16.089], [6.24, 8.331, 23.32], [4.19, 8.443, 15.636], [7.387, 3.084, 23.738], [0.982, 8.334, 23.313], [1.198, 3.035, 19.935], [3.572, 10.086, 22.225], [4.943, 10.086, 23.697], [9.808, 8.577, 15.174], [2.128, 10.084, 23.746], [2.649, 10.161, 18.27], [9.195, 6.611, 20.124], [5.295, 1.434, 19.617], [6.594, 1.203, 18.046], [10.19, 6.584, 23.68], [4.943, 6.585, 23.702], [3.828, 1.484, 18.169], [5.227, 8.417, 19.559], [1.908, 8.247, 18.338], [6.116, 5.883, 15.926], [5.428, 5.278, 13.758], [10.412, 4.707, 19.577], [8.82, 3.084, 22.205], [10.405, 1.299, 19.546], [2.455, 1.336, 21.93], [10.231, 4.832, 21.727], [1.44, 4.397, 17.763], [2.458, 8.337, 21.932], [4.981, 4.838, 21.742], [1.094, 10.11, 19.7], [10.187, 10.089, 23.679], [7.702, 1.333, 21.927], [9.641, 7.991, 17.964], [7.737, 10.202, 18.569], [0.937, 1.523, 14.373], [1.802, 4.572, 15.198], [6.835, 0.939, 12.405], [7.982, 6.754, 16.34], [4.309, 8.944, 17.689], [6.453, 2.788, 12.964], [9.2, 5.078, 18.045], [2.994, 0.901, 14.717], [3.777, 3.027, 20.162], [7.714, 8.732, 14.044], [9.943, 7.071, 16.207], [2.575, 2.978, 18.594], [1.368, 1.47, 17.969], [7.458, 4.206, 15.653], [2.951, 0.493, 12.914], [10.485, 0.298, 16.004], [7.456, 0.398, 14.041], [7.766, 3.165, 17.91], [9.261, 0.944, 17.84], [4.177, 6.448, 16.549], [1.293, 6.638, 16.385], [5.981, 7.768, 15.157]]}, "structure_after_r2SCAN": {"cell_angstrom": [10.5, 10.5, 29.0], "elements": "O O O O O Si Si O O O O O O O Si O O Si O O O Si Si Si Si O O Si O O O Si O Si O O O O O O O Si O O O Si O Si O O Si Si O O Si O Si O O Si Si O O O Si O Si O O Si O Si Hf Hf Hf Hf Hf O O O O Hf O O Hf O Hf Hf Hf O O O O Hf O Hf O O O O O O O O O O O O O O O Hf Hf O Hf O Hf O O O Hf O Hf O O O O Hf O Hf O Hf Hf Hf O O O O O O O O O Hf O Ca Ta O O O O Ta O Ca Ta Ta O O O Ca O Ca O O O O", "tags": "1110111100111110000111101000101100000110110110000100000100101100011000012121212121222121221112221112222122112112122122121111221111112122122122111111111111111111111111", "positions_angstrom": [[3.191, 4.937, 12.429], [4.798, 10.35, 14.926], [2.056, 4.57, 10.079], [6.349, 4.383, 5.732], [6.97, 8.863, 9.36], [4.235, 6.14, 12.763], [2.227, 3.933, 11.563], [4.941, 6.763, 11.446], [3.03, 7.819, 6.085], [0.044, 4.913, 8.463], [10.276, 0.452, 9.72], [8.048, 4.754, 12.894], [7.953, 1.354, 10.911], [6.292, 4.629, 11.052], [0.288, 2.428, 13.183], [4.617, 9.996, 6.253], [5.6, 1.878, 5.739], [1.66, 4.864, 8.519], [2.139, 3.711, 7.487], [3.577, 7.226, 13.709], [7.582, 7.02, 11.174], [6.549, 4.199, 12.582], [2.658, 9.953, 8.884], [7.954, 4.515, 5.997], [6.258, 6.197, 10.658], [3.749, 8.804, 8.434], [10.024, 2.492, 7.418], [2.183, 3.877, 5.866], [4.421, 2.028, 10.167], [4.959, 3.397, 7.812], [9.471, 2.834, 14.071], [8.754, 4.269, 14.277], [3.728, 3.622, 5.436], [8.817, 10.15, 6.133], [9.662, 0.844, 5.401], [1.021, 2.878, 5.271], [1.15, 9.013, 8.431], [5.169, 0.342, 11.767], [6.242, 6.367, 9.076], [2.187, 6.271, 7.924], [0.946, 3.858, 12.65], [3.633, 1.026, 11.335], [5.723, 0.973, 8.211], [9.471, 8.51, 9.962], [2.802, 10.346, 10.461], [6.803, 7.678, 8.284], [1.872, 5.429, 5.457], [10.202, 9.527, 8.915], [5.679, 7.827, 7.115], [7.721, 9.458, 11.855], [5.149, 3.364, 6.184], [10.038, 2.383, 5.79], [9.385, 9.998, 7.634], [8.171, 4.303, 7.612], [5.798, 0.552, 6.629], [3.103, 0.928, 8.172], [9.48, 3.697, 8.36], [8.848, 3.365, 5.25], [10.318, 1.571, 11.94], [4.233, 8.568, 6.92], [7.974, 8.513, 10.602], [9.443, 3.048, 9.837], [7.244, 10.468, 6.25], [8.555, 5.945, 5.48], [9.135, 7.288, 6.199], [2.616, 2.404, 11.561], [4.454, 1.917, 8.591], [8.223, 7.359, 7.558], [0.26, 7.228, 6.377], [1.817, 6.752, 6.413], [8.934, 8.699, 5.398], [9.503, 1.587, 10.544], [1.174, 1.123, 22.829], [5.433, 4.718, 19.162], [3.769, 2.873, 21.744], [0.453, 7.988, 19.214], [9.017, 6.373, 21.721], [6.476, 3.025, 19.194], [2.652, 4.622, 21.448], [6.541, 9.942, 19.561], [7.897, 4.624, 21.436], [2.753, 6.105, 17.65], [5.14, 2.877, 23.218], [7.582, 9.868, 23.254], [6.434, 1.122, 22.84], [9.276, 9.868, 19.587], [3.77, 6.375, 21.741], [8.058, 6.452, 18.102], [9.015, 9.873, 21.72], [2.326, 2.871, 23.265], [6.564, 5.142, 17.431], [1.359, 6.116, 19.224], [3.236, 2.595, 15.707], [6.434, 4.623, 22.838], [10.384, 2.873, 23.196], [1.178, 4.621, 22.831], [9.364, 2.822, 19.455], [9.978, 5.281, 14.65], [7.058, 8.213, 17.736], [5.179, 1.129, 21.259], [5.179, 8.123, 21.257], [7.583, 6.373, 23.252], [2.324, 6.374, 23.258], [4.008, 9.826, 19.619], [7.898, 8.123, 21.433], [10.426, 1.126, 21.239], [6.6, 6.433, 19.546], [3.985, 4.364, 17.751], [10.427, 8.127, 21.241], [4.053, 6.495, 19.343], [2.41, 9.87, 15.673], [6.436, 8.121, 22.836], [4.268, 8.379, 15.316], [7.582, 2.874, 23.254], [1.178, 8.124, 22.828], [1.417, 2.808, 19.322], [3.767, 9.876, 21.74], [5.138, 9.876, 23.212], [10.035, 8.438, 14.776], [2.323, 9.874, 23.262], [2.81, 9.938, 17.965], [9.373, 6.416, 19.65], [5.502, 1.23, 19.143], [6.791, 1.003, 17.581], [10.385, 6.374, 23.195], [5.138, 6.375, 23.217], [4.042, 1.175, 17.704], [5.436, 8.203, 19.129], [2.037, 8.061, 17.883], [6.218, 5.825, 15.546], [5.503, 5.202, 13.523], [10.633, 4.487, 19.061], [9.015, 2.874, 21.721], [10.609, 1.104, 19.067], [2.651, 1.126, 21.446], [10.426, 4.622, 21.243], [1.583, 4.252, 17.323], [2.653, 8.127, 21.448], [5.177, 4.628, 21.258], [1.277, 9.906, 19.346], [10.382, 9.879, 23.194], [7.898, 1.123, 21.443], [9.775, 7.843, 17.514], [7.921, 9.99, 18.093], [1.156, 1.678, 14.312], [1.788, 4.352, 14.967], [6.867, 0.804, 12.369], [8.108, 6.68, 15.846], [4.468, 8.758, 17.338], [6.341, 2.654, 12.853], [9.408, 4.95, 17.524], [3.25, 0.883, 14.785], [3.953, 2.793, 19.611], [7.872, 8.608, 13.951], [10.105, 6.908, 15.787], [2.83, 2.754, 17.951], [1.554, 1.16, 17.486], [7.498, 4.116, 15.275], [3.166, 0.644, 12.963], [10.654, 0.107, 15.604], [7.549, 0.298, 13.992], [7.922, 2.967, 17.406], [9.447, 0.738, 17.383], [4.311, 6.387, 16.187], [1.434, 6.448, 15.965], [6.037, 7.711, 14.773]]}, "run_times": ["melt and quench of 2 cells with the learned potential PET-MAD, 64 runs (166 atoms): 2,098 to 5,606 s each on 4 vCPUs (AMD EPYC, Intel Xeon).", "r²SCAN relaxation, 128 runs (166 atoms): 123 to 838 s each on 16 vCPUs (AMD EPYC, Intel Xeon).", "HSE06 single point, 4 runs (166 atoms): 647 to 908 s each on 16 vCPUs (AMD EPYC, Intel Xeon)."]}